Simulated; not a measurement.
{"formula": "Sc6FeSn2", "space_group": "P-62m", "property": "Bader charges", "method": {"name": "r²SCAN, with Bader's analysis of the density", "program": "our DFT code", "known_error": "In our tests on over 100 crystals, our DFT code's and VASP's mean charges of an element differed by 0.01 e in the median, and by about 0.3 e at most, in perchlorates, where our DFT code's match a calculation with all the electrons."}, "notes": ["Sites are numbered by element in the order of the structure's list, and are given only where an element's atoms differ by 0.05 e or more.", "A Bader charge is not an oxidation state: in a salt it's usually smaller, and in an alloy it also counts how the atoms share the space.", "Our own script averages the atoms' charges, and gives any maximum of the density on a bond between two like atoms of a non-metal or metalloid to those atoms.", "Electrons between the atoms, as in an electride, count as an atom's unless the density has a maximum there.", "The values leave out spin–orbit coupling.", "The remaining notes are on the crystal's structure and ground state.", "r²SCAN puts the magnetic metals Cr, Fe and Co too low in energy beside many of their compounds, so one that has been made can seem unstable, most of all where that element is among its competing phases.", "r²SCAN can give a metal moments that are too large, or that the real one lacks, and can choose the wrong order."], "values": {"mean_charges_e": {"Sc": 1.32, "Fe": -3.25, "Sn": -2.34}, "charges_of_unlike_sites_e": {"Sc1": 1.39, "Sc2": 1.26}, "mean_basin_volumes_Å3": {"Sc": 14.0, "Fe": 37.6, "Sn": 40.6}}, "structure": {"cell": {"a": 7.663, "c": 3.986}, "sites": [["Sc", "3f", 0.4015, 0, 0], ["Sc", "3g", 0.7638, 0, 0.5], ["Fe", "1a", 0, 0, 0], ["Sn", "2d", "1/3", "2/3", 0.5]], "relaxed_in": "r²SCAN", "starting_structure": "a calculated one from the Alexandria database"}, "ground_state": {"method": "r²SCAN", "program": "our DFT code", "energy_above_hull_meV_per_atom": 34, "magnetic_order": "ferrimagnetic"}, "run_times": {"this_property": ["Our DFT code, r²SCAN single point with Bader charges (9 atoms, 637 k-points, spin-polarised): 51 s on 16 vCPUs (AMD EPYC)."]}}